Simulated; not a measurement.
{"formula": "La3RhIrPdSn3", "space_group": "P-6", "property": "Bader charges", "method": {"name": "r²SCAN, with Bader's analysis of the density", "program": "our DFT code", "known_error": "In our tests on over 100 crystals, our DFT code's and VASP's mean charges of an element differed by 0.01 e in the median, and by about 0.3 e at most, in perchlorates, where our DFT code's match a calculation with all the electrons."}, "notes": ["A Bader charge is not an oxidation state: in a salt it's usually smaller, and in an alloy it also counts how the atoms share the space.", "Our own script averages the atoms' charges, and gives any maximum of the density on a bond between two like atoms of a non-metal or metalloid to those atoms.", "Electrons between the atoms, as in an electride, count as an atom's unless the density has a maximum there.", "The values leave out spin–orbit coupling."], "structure": {"cell": {"a": 7.6, "c": 4.21}, "sites": [["La", "3j", 0.0097, 0.4207, 0], ["Rh", "1a", 0, 0, 0], ["Ir", "1d", "1/3", "2/3", 0.5], ["Pd", "1f", "2/3", "1/3", 0.5], ["Sn", "3k", 0.0002, 0.7562, 0.5]], "relaxed_in": "r²SCAN", "starting_structure": "a calculated one from the Open Quantum Materials Database"}, "values": {"mean_charges_e": {"La": 1.45, "Rh": -1.06, "Ir": -1.65, "Pd": -1.12, "Sn": -0.17}, "mean_basin_volumes_Å3": {"La": 21.6, "Rh": 21.6, "Ir": 27.0, "Pd": 24.9, "Sn": 24.1}}, "ground_state": {"method": "r²SCAN", "program": "our DFT code", "energy_above_hull_meV_per_atom": 0, "magnetic_order": "none"}, "run_times": {"this_property": ["Our DFT code, r²SCAN single point with Bader charges (9 atoms, 588 k-points): 52 s on 4 vCPUs (AMD EPYC)."]}}